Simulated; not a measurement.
{"title": "B (adatom) + Si (top layer) → B (top layer) + Si (adatom), on Si₀.₅Ge₀.₅(001)-2×1, strained to the lattice of Si (−2.0%), with its path", "sort": "an adatom's exchange into the top layer", "process": "epitaxy on Si₀.₅Ge₀.₅ from the vapour, or its doping, pretreatment or contamination", "equation": "B (adatom) + Si (top layer) → B (top layer) + Si (adatom)", "surface": "Si₀.₅Ge₀.₅(001)-2×1, strained to the lattice of Si (−2.0%): rows of dimers, eight to a cell. It is clean. Before the step it holds one adatom, in the lowest place that was found outside the top layer. The displaced atom ends wherever the lowest path that was found leaves it, which needn't be its own lowest place.", "series": [{"series": "an adatom's exchange into the top layer, as the crystal changes (dopant: B; face: (001)-2×1; cover: none; strain: that of growth on Si)", "what_changes": "the crystal", "here": "Si₀.₅Ge₀.₅"}, {"series": "an adatom's exchange into the top layer, as the dopant changes (crystal: Si₀.₅Ge₀.₅; face: (001)-2×1; cover: none; strain: that of growth on Si)", "what_changes": "the dopant", "here": "B"}], "method": {"slab": "The slab has 7 atomic layers, and was built, before its strain, at the weighted mean of the r²SCAN+rVV10 lattice constants of Si and Ge. Its atoms are in one fixed random arrangement, apart from the site's, and other arrangements would give other values. Its lowest two layers are held, as is the underside's ending of H. The top's reconstruction and cover were chosen, and weren't tested against others. For this record DFT relaxed all but the 64 held atoms of the slab's 145 (BGe₅₅Si₅₇H₃₂), in a periodic cell of 15.37 by 15.37 Å at 90° (2.36 nm²) that is 22.5 Å high.", "dft": "Plane-wave PAW DFT in our DFT code, with a cutoff of 510 eV (around which the plane waves fade out), the single k-point (0.25, 0.25), Gaussian smearing of 0.02 eV and a dipole correction. Structures were converged on r²SCAN+rVV10's own forces, to 0.03 eV/Å unless a doubt says otherwise, by our optimiser, in which a learned potential only chooses the next point. Each energy is then a single point with a search for lower electronic states, magnetic ones included. The values in HSE06-D3(BJ), rev-vdW-DF2 and RPBE are such single points on r²SCAN+rVV10's structures, and not those methods' own minima or saddles. RPBE has no dispersion term, so can put a state that dispersion binds, as it does a large adsorbed molecule, far too high.", "search": "Paths were searched with the potential PET-MAD (PET-MAD-S 1.6, learned from r²SCAN without spin), with D3(BJ) added. It relaxed 32 chains of images to 8 given ends, and found 32 paths, repeats included. 7 of the lowest paths were then tried in DFT. The record gives one that runs downhill from the gas if there is one, and otherwise the lowest, preferring those without side reactions. Each saddle has a negative curvature in DFT, and was followed down on both sides. A lower path, or another reaction altogether, may exist.", "zero_point_terms": "They are harmonic, from the vibrations of 6 atoms at and around the reacting bonds, with all the others held. Each is for r²SCAN+rVV10's own states, and needn't suit a method whose value is between others. ", "warnings": "The optimiser's points go through the program's interface for dynamics, which can warn of a trajectory's energy whenever the search jumps to an unrelated structure. A real change of electronic state at a given structure shows against its single point, and is then listed as a doubt."}, "known_errors": ["This sort of step hasn't been checked against measurements. Where 17 of our saddles' energies from the gas were set against experiments, mostly for small molecules on silicon and metals, r²SCAN+rVV10 was off by 0.38 eV on average (70% of their mean size), and too low in 16. On the same structures the error was 0.30 eV (55%) in rev-vdW-DF2, 0.28 eV (51%) in RPBE.", "In 94 random steps of this kind, a second search with two to four times the tries found a path more than 0.1 eV lower, or one with no barrier, in 6, where barriers averaged 1.0 eV. Six slower ones hadn't ended, and neither search can find a mechanism that wasn't among its routes.", "On our structures, mostly of non-metals, VASP's single points repeated 133 of r²SCAN+rVV10's barriers to 0.008 eV on average (1% of their mean size), and 159 reaction energies to 0.012 eV (1%). A finer k-mesh moved such values by under 0.01 eV on average (under 1%), and by 0.17 eV at most.", "Energies are electronic ones, extrapolated to no smearing, with no zero-point, thermal or entropy terms and no spin–orbit coupling. They hold for this slab and coverage, and the slab's size wasn't varied for this case."], "doubts": ["Some of these results are doubtful; see the notes after them."], "reacting_bonds": {"site_and_mechanism": "the B adatom takes a top Si atom's place, and pushes it out onto the surface"}, "outcome": "5 saddles were found on the path.", "values": [{"quantity": "barrier", "definition": "The energy of saddle 2 less that of the surface before the step. It's the path's largest rise from a minimum to a later saddle.", "eV": {"r²SCAN+rVV10": 0.93, "HSE06-D3(BJ)": 0.79, "rev-vdW-DF2": 0.62, "RPBE": 0.69}, "agreement": "The slab's 3 methods with dispersion span 0.31 eV, or 33% of r²SCAN+rVV10's value.", "zero_point_term_to_add_eV": {"r²SCAN+rVV10": -0.04}}, {"quantity": "reverse barrier", "definition": "The energy of saddle 2 less that of the path's end. It's the largest such rise on the way back from the path's end. In HSE06-D3(BJ), another of the path's saddles or minima gives a larger value, which is the one given.", "eV": {"r²SCAN+rVV10": 1.29, "HSE06-D3(BJ)": 1.23, "rev-vdW-DF2": 1.16, "RPBE": 1.18}, "agreement": "The slab's 3 methods with dispersion span 0.13 eV, or 10% of r²SCAN+rVV10's value.", "zero_point_term_to_add_eV": {"r²SCAN+rVV10": -0.04}}, {"quantity": "reaction energy", "definition": "The energy of the path's end less that of the surface before the step. It's negative where the step releases energy. The product is the minimum in which this path ends, and may not be the lowest.", "eV": {"r²SCAN+rVV10": -0.36, "HSE06-D3(BJ)": -0.39, "rev-vdW-DF2": -0.55, "RPBE": -0.5}, "agreement": "The slab's 3 methods with dispersion agree on the sign, and span 0.19 eV, or 53% of r²SCAN+rVV10's value. RPBE, without dispersion, has the same sign as r²SCAN+rVV10.", "zero_point_term_to_add_eV": {"r²SCAN+rVV10": 0.0}}, {"quantity": "reaction energy to the lowest product found", "definition": "The same equation's energy, to the lowest product of a separate search over sites and conformers, which a learned potential proposed and DFT relaxed. No path to that product was calculated. This case's series take this value. In it Si11 is bonded to B145, Si15 and Si27; B145 is bonded to Si12, Si11, Si27 and Ge23.", "eV": {"r²SCAN+rVV10": -0.56, "HSE06-D3(BJ)": -0.67, "rev-vdW-DF2": -0.67, "RPBE": -0.67}, "agreement": "The slab's 3 methods with dispersion agree on the sign, and span 0.11 eV, or 20% of r²SCAN+rVV10's value. RPBE, without dispersion, has the same sign as r²SCAN+rVV10."}], "rate_constants": {"about": "log₁₀ of rates in s⁻¹ over one saddle at one site, by harmonic transition-state theory. Each takes its method's energies, and r²SCAN+rVV10's quantum vibrations of the atoms that the zero-point terms cover, with those under 50 cm⁻¹ raised to that. The spread is that of the methods with dispersion. It isn't the whole error, since tunnelling, other paths, anharmonic motion and the other atoms' entropy are left out. None is given where a barrier is too low for the theory, or from a molecule that the method binds by under 3kT. They haven't been checked against measurements, and aren't rates of growth or etching.", "tables": [{"of": "From the surface before the step over saddle 2.", "rates": [{"celsius": 400, "log10_per_second": {"r²SCAN+rVV10": 6.5, "HSE06-D3(BJ)": 7.5, "rev-vdW-DF2": 8.8, "RPBE": 8.3}, "spread_in_decades": 2.3}, {"celsius": 600, "log10_per_second": {"r²SCAN+rVV10": 8.1, "HSE06-D3(BJ)": 8.8, "rev-vdW-DF2": 9.9, "RPBE": 9.5}, "spread_in_decades": 1.8}, {"celsius": 800, "log10_per_second": {"r²SCAN+rVV10": 9.1, "HSE06-D3(BJ)": 9.7, "rev-vdW-DF2": 10.5, "RPBE": 10.2}, "spread_in_decades": 1.4}, {"celsius": 1000, "log10_per_second": {"r²SCAN+rVV10": 9.7, "HSE06-D3(BJ)": 10.3, "rev-vdW-DF2": 11.0, "RPBE": 10.7}, "spread_in_decades": 1.3}]}, {"of": "Backwards from the path's end over saddle 2. In HSE06-D3(BJ) another saddle or minimum gives a larger rise, so there the step is probably slower. ", "rates": [{"celsius": 400, "log10_per_second": {"r²SCAN+rVV10": 3.8, "HSE06-D3(BJ)": 4.6, "rev-vdW-DF2": 4.7, "RPBE": 4.6}, "spread_in_decades": 0.9}, {"celsius": 600, "log10_per_second": {"r²SCAN+rVV10": 6.0, "HSE06-D3(BJ)": 6.6, "rev-vdW-DF2": 6.7, "RPBE": 6.6}, "spread_in_decades": 0.7}, {"celsius": 800, "log10_per_second": {"r²SCAN+rVV10": 7.3, "HSE06-D3(BJ)": 7.8, "rev-vdW-DF2": 7.9, "RPBE": 7.9}, "spread_in_decades": 0.6}, {"celsius": 1000, "log10_per_second": {"r²SCAN+rVV10": 8.3, "HSE06-D3(BJ)": 8.7, "rev-vdW-DF2": 8.8, "RPBE": 8.7}, "spread_in_decades": 0.5}]}]}, "notes": ["Where two minima follow each other on the path, the saddle between them wasn't located. They can differ in conformation or in bonding.", "Some of this surface's bare mixed dimers have Si up, as a row's tilts were started alternating. ", "HSE06-D3(BJ)'s values are less sure, since the program warned of the surface before the step, saddle 1, saddle 2, saddle 3, saddle 4, intermediate 4, saddle 5 and the path's end (dispersion reference change, gap may close)."], "states": {"about": "All of these are r²SCAN+rVV10's, unless a key names another method. An atom's number is its place in the cell, and a bonded neighbour is any atom within about 1.3 times the sum of the covalent radii, which at a saddle can be a mere contact. Energies count from the surface before the step, with any arriving gas far away. An imaginary wavenumber is from DFT's curvature along a direction that the optimiser's model gave, so its size is a lower limit. Bader's charges are left out where their basins were doubtful, and on a slab with covalent bonds between like atoms, where their signs can mislead. Löwdin's are on another scale, and are too positive by the electrons that their orbitals miss, as their mean shows. Atoms' moments are Hirshfeld's. A slab's gap and edges are those of the whole thin slab at its k-points, surface states and underside included, so they aren't the material's own. Those points omit Γ, so they can overstate even the slab's gap, and serve only to compare states. The dipole is the whole cell's, and is positive where its positive end is on top.", "in_order": [{"state": "the surface before the step", "is": "a minimum", "energy_eV": 0.0, "bonded_neighbours_Å": {"B145": "Si15 1.91, Si11 1.94, Si27 2.11", "Si15": "B145 1.91, Si31 2.39, Si27 2.42, Ge16 2.56"}, "loewdin_charges_e": {"B145": -0.35, "Si15": 0.23, "mean of all atoms": 0.04}, "moments_muB": {"cell": 1.0, "Si12": 0.57}, "gap_eV": {"r²SCAN+rVV10": 0.56, "HSE06-D3(BJ)": 0.9}, "band_edges_from_the_vacuum_eV": {"r²SCAN+rVV10": {"highest_filled": -5.14, "lowest_empty": -4.59}, "HSE06-D3(BJ)": {"highest_filled": -5.26, "lowest_empty": -4.36}}, "dipole_e_Å": -0.28}, {"state": "the path's start", "is": "a minimum", "energy_eV": 0.0}, {"state": "saddle 1", "is": "a saddle", "energy_eV": 0.52, "imaginary_wavenumber_per_cm": 83, "bonded_neighbours_Å": {"B145": "Si15 1.90, Si11 2.00, Si27 2.20, Ge16 2.22", "Si15": "B145 1.90, Si31 2.34, Si27 2.37"}, "loewdin_charges_e": {"B145": -0.54, "Si15": 0.24, "mean of all atoms": 0.04}, "moments_muB": {"cell": 1.0, "Si15": 0.19, "Si11": 0.14}, "gap_eV": {"r²SCAN+rVV10": 0.16, "HSE06-D3(BJ)": 0.4}, "dipole_e_Å": -0.24, "other_bonds_since_the_reactants": "Si12–Ge39 and Ge16–B145 formed, and Si15–Ge16 parted"}, {"state": "intermediate 1", "is": "a minimum", "energy_eV": 0.48, "other_bonds_since_the_reactants": "Si12–Ge39 and Ge16–B145 formed, and Si15–Ge16 parted"}, {"state": "saddle 2", "is": "a saddle", "energy_eV": 0.93, "imaginary_wavenumber_per_cm": 171, "bonded_neighbours_Å": {"B145": "Si15 1.89, Si27 2.10, Ge16 2.12", "Si15": "B145 1.89, Si31 2.37, Si27 2.55"}, "loewdin_charges_e": {"B145": -0.4, "Si15": 0.24, "mean of all atoms": 0.04}, "moments_muB": {"cell": 1.0, "Si15": 0.32}, "gap_eV": {"r²SCAN+rVV10": 0.38, "HSE06-D3(BJ)": 0.65}, "dipole_e_Å": -0.31, "other_bonds_since_the_reactants": "Ge16–B145 formed, and Si11–B145 and Si15–Ge16 parted"}, {"state": "intermediate 2", "is": "a minimum", "energy_eV": 0.37, "other_bonds_since_the_reactants": "Ge16–B145 and Si31–B145 formed, and Si11–B145 and Si15–Ge16 parted"}, {"state": "saddle 3", "is": "a saddle", "energy_eV": 0.41, "imaginary_wavenumber_per_cm": 75, "bonded_neighbours_Å": {"B145": "Si15 1.89, Si27 2.06, Si31 2.25, Ge16 2.14", "Si15": "B145 1.89, Si31 2.43"}, "loewdin_charges_e": {"B145": -0.65, "Si15": 0.32, "mean of all atoms": 0.04}, "moments_muB": {"cell": 1.0, "Si11": 0.46}, "gap_eV": {"r²SCAN+rVV10": 0.48, "HSE06-D3(BJ)": 0.73}, "dipole_e_Å": -0.19, "other_bonds_since_the_reactants": "Ge16–B145 and Si31–B145 formed, and Si11–B145, Si15–Ge16 and Si15–Si27 parted"}, {"state": "intermediate 3", "is": "a minimum", "energy_eV": 0.02, "other_bonds_since_the_reactants": "Si3–Si15, Ge16–B145 and Si31–B145 formed, and Si11–B145, Si15–Ge16 and Si15–Si27 parted"}, {"state": "saddle 4", "is": "a saddle", "energy_eV": 0.08, "imaginary_wavenumber_per_cm": 124, "bonded_neighbours_Å": {"B145": "Si15 2.04, Si27 2.05, Si31 2.09, Ge16 2.09", "Si15": "B145 2.04, Si31 2.40, Si3 2.42"}, "loewdin_charges_e": {"B145": -0.69, "Si15": 0.18, "mean of all atoms": 0.04}, "moments_muB": {"cell": 1.0, "Ge16": 0.31, "Ge4": 0.25}, "gap_eV": {"r²SCAN+rVV10": 0.31, "HSE06-D3(BJ)": 0.48}, "dipole_e_Å": -0.18, "other_bonds_since_the_reactants": "Si3–Si15, Ge16–B145 and Si31–B145 formed, and Si11–B145, Si15–Ge16 and Si15–Si27 parted"}, {"state": "intermediate 4", "is": "a minimum", "energy_eV": -0.33, "bonded_neighbours_Å": {"B145": "Si27 2.04, Si15 2.04, Si31 2.07, Ge16 2.08", "Si15": "B145 2.04, Si3 2.37, Si31 2.40"}, "loewdin_charges_e": {"B145": -0.69, "Si15": 0.25, "mean of all atoms": 0.04}, "moments_muB": {"cell": 1.0, "Si15": 0.45}, "gap_eV": {"r²SCAN+rVV10": 0.62, "HSE06-D3(BJ)": 0.96}, "dipole_e_Å": -0.2, "other_bonds_since_the_reactants": "Si3–Si15, Ge16–B145 and Si31–B145 formed, and Si11–B145, Si15–Ge16 and Si15–Si27 parted"}, {"state": "saddle 5", "is": "a saddle", "energy_eV": -0.19, "imaginary_wavenumber_per_cm": 154, "bonded_neighbours_Å": {"B145": "Si27 2.01, Si31 2.03, Si15 2.03, Ge16 2.09", "Si15": "B145 2.03, Si3 2.40, Si31 2.47, Ge16 2.94"}, "loewdin_charges_e": {"B145": -0.68, "Si15": 0.27, "mean of all atoms": 0.04}, "moments_muB": {"cell": 1.0, "Si15": 0.29, "Ge16": 0.24}, "gap_eV": {"r²SCAN+rVV10": 0.42, "HSE06-D3(BJ)": 0.71}, "dipole_e_Å": -0.19, "other_bonds_since_the_reactants": "Si3–Si15, Ge16–B145 and Si31–B145 formed, and Si11–B145 and Si15–Si27 parted"}, {"state": "intermediate 5", "is": "a minimum", "energy_eV": -0.3, "other_bonds_since_the_reactants": "Si3–Si15, Ge16–B145 and Si31–B145 formed, and Si11–B145 and Si15–Si27 parted"}, {"state": "the path's end", "is": "a minimum", "energy_eV": -0.36, "bonded_neighbours_Å": {"B145": "Si15 1.92, Si27 1.96, Si31 1.99", "Si15": "B145 1.92, Ge16 2.51, Si3 2.52, Si31 2.62"}, "loewdin_charges_e": {"B145": -0.62, "Si15": 0.3, "mean of all atoms": 0.04}, "moments_muB": {"cell": 1.0, "Si11": 0.44}, "gap_eV": {"r²SCAN+rVV10": 0.39, "HSE06-D3(BJ)": 0.63}, "dipole_e_Å": -0.19, "other_bonds_since_the_reactants": "Si3–Si15 and Si31–B145 formed, and Si11–B145 and Si15–Si27 parted"}]}, "structures": {"about": "Positions in Å of the reacting groups and the atoms that hold them, with the vacuum along +z. The slab is periodic in its plane, so two bonded atoms may be printed a cell apart. The minima and saddles are r²SCAN+rVV10's.", "the path's start": "Si3 8.26 15.27 15.62; Si11 8.54 7.93 15.29; Si15 8.48 11.45 15.27; Ge16 11.00 11.49 15.71; Si27 7.90 9.67 13.75; Si31 7.84 13.45 14.13; B145 8.00 9.70 15.86", "saddle 1": "Si3 8.22 15.31 15.63; Si11 8.63 8.08 15.50; Si15 7.73 11.54 15.25; Ge16 10.76 11.05 15.77; Si27 7.92 9.67 13.82; Si31 7.81 13.56 14.07; B145 8.77 10.06 15.81", "saddle 2": "Si3 8.20 15.29 15.58; Si11 8.50 8.00 15.64; Si15 7.26 11.65 15.39; Ge16 10.98 11.18 15.76; Si27 7.98 9.66 13.97; Si31 7.75 13.52 14.03; B145 8.92 10.74 15.49", "saddle 3": "Si3 8.23 15.20 15.56; Si11 8.48 7.88 15.21; Si15 6.97 12.07 15.85; Ge16 10.70 11.49 15.58; Si27 7.89 9.89 14.11; Si31 7.86 13.40 14.03; B145 8.61 11.55 15.08", "saddle 4": "Si3 8.38 15.03 15.36; Si11 8.30 7.92 15.58; Si15 7.28 13.01 16.10; Ge16 10.46 11.60 15.00; Si27 7.87 9.86 14.20; Si31 7.84 13.29 13.79; B145 8.37 11.67 15.01", "saddle 5": "Si3 8.79 15.05 15.12; Si11 8.27 7.88 15.58; Si15 8.21 12.99 16.21; Ge16 10.47 11.70 14.83; Si27 7.86 9.73 14.11; Si31 7.88 13.25 13.78; B145 8.38 11.56 14.77", "the path's end": "Si3 8.94 14.93 15.07; Si11 8.42 7.79 15.24; Si15 8.63 12.73 16.28; Ge16 10.82 11.75 15.55; Si27 7.82 9.76 14.07; Si31 7.86 13.19 13.82; B145 8.20 11.52 14.85"}, "notes_on_the_results": {"doubts": ["The program warned of the lowest product in HSE06-D3(BJ) (dispersion reference change)."]}, "run_times": ["relaxations with the learned potential PET-MAD and D3(BJ), 5 runs (145 atoms): 63 to 496 s each on 8 vCPUs (AMD EPYC, Intel Xeon).", "r²SCAN+rVV10 relaxation in our DFT code, with the learned potential PET-MAD choosing the steps, 10 runs (145 atoms): 262 to 1,140 s each on 16 vCPUs (AMD EPYC, Intel Xeon).", "r²SCAN+rVV10 single point in our DFT code, with a search for lower electronic states, 22 runs (145 atoms): 160 to 697 s each on 16 vCPUs (AMD EPYC, Intel Xeon).", "search for the step's paths with the learned potential PET-MAD and D3(BJ) (145 atoms): 3,790 s on 16 vCPUs (AMD EPYC).", "r²SCAN+rVV10 search for saddles and their ends in our DFT code, with the learned potential PET-MAD choosing the steps (145 atoms): 33,541 s on 16 vCPUs (Intel Xeon).", "rev-vdW-DF2 single point in our DFT code, with a search for lower electronic states, 2 runs (145 atoms): 155 to 190 s each on 16 vCPUs (AMD EPYC).", "RPBE single point in our DFT code, with a search for lower electronic states, 2 runs (145 atoms): 189 to 212 s each on 16 vCPUs (AMD EPYC).", "HSE06-D3(BJ) single point in our DFT code, with a search for lower electronic states, 2 runs (145 atoms): 25 to 30 s each on one H200.", "rev-vdW-DF2 single points on 7 structures in our DFT code, with a search for lower electronic states (145 atoms): 1,454 s on 16 vCPUs (AMD EPYC).", "RPBE single points on 7 structures in our DFT code, with a search for lower electronic states (145 atoms): 1,252 s on 16 vCPUs (AMD EPYC).", "HSE06-D3(BJ) single points on 7 structures in our DFT code, with a search for lower electronic states (145 atoms): 184 s on one H200.", "r²SCAN+rVV10 force constants by finite differences in our DFT code, 8 runs (145 atoms): 1,124 to 3,221 s each on 16 vCPUs (AMD EPYC, Intel Xeon)."]}